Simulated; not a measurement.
{"formula": "RbClO3", "space_group": "R3m", "property": "relaxed structure and ground state", "method": {"name": "r²SCAN", "program": "dft", "in_general": "The crystal is relaxed with density functional theory in a plane-wave PAW code, using r²SCAN, a meta-GGA functional, with spin. DFT starts from a learned potential's guess (PET-MAD or PET-OMat) where that lies near the starting structure, and from the starting structure too where the guess goes far. A few collinear magnetic orders are tried wherever a moment survives, and the relaxation keeps the starting symmetry unless such an order lowers it. All this is at 0 K, for perfectly ordered crystals, without zero-point energy, spin–orbit coupling, a Hubbard U or long-range dispersion forces."}, "values": {"volume_Å3_per_atom": 17.3, "density_g_per_cm3": 3.24, "formation_energy_eV_per_atom": -0.81, "cohesive_energy_eV_per_atom": 2.92, "band_gap_eV": 5.66, "least_direct_gap_eV": 5.66, "magnetic_order": "none"}, "structure": {"cell": {"a": 6.077, "c": 8.113}, "sites": [["Rb", "3a", 0, 0, 0], ["Cl", "3a", 0, 0, 0.4665], ["O", "9b", 0.1314, 0.8686, 0.3961]], "relaxed_in": "r²SCAN", "starting_structure": "a measured one from the Crystallography Open Database", "before_relaxation": {"space_group": "R3m", "cell": {"a": 6.092, "c": 8.173}, "sites": [["Rb", "3a", 0, 0, 0], ["Cl", "3a", 0, 0, 0.4668], ["O", "9b", 0.1296, 0.8704, 0.3981]]}}, "measured": ["Measured at an unlisted temperature: a = 6.092 Å and c = 8.173 Å (Brunton, Materials Research Bulletin 8, 791, 1973; COD 1524107). The relaxed volume is 1.2% smaller. In the measured cell, the relaxed fractional coordinates put every atom within 0.02 Å of its measured place."], "notes_on_the_results": {"notes": ["Relaxed RbClO₃: space group R3m, 5 atoms in the primitive cell, 17.30 Å³ per atom, 3.24 g/cm³", "Neighbours: Rb has 12 O (3 at 3.06, 6 at 3.10 and 3 at 3.50 Å) [distorted RbO₁₂ cuboctahedron]. Cl has 3 O at 1.50 Å. O has 1 Cl at 1.50 Å and 4 Rb (1 at 3.06, 2 at 3.10 and 1 at 3.50 Å). The shortest Rb–Cl distance is 3.67 Å.", "Formation energy: −0.810 eV per atom, from bcc Rb (space group Im-3m), Cl₂ molecules and O₂ molecules.", "Magnetism: no moments survive from a start with parallel spins.", "Band gap (r²SCAN): 5.66 eV, direct, at the zone-boundary point k = (0, 0, 1.5). Here k is in the reciprocal axes of the conventional cell."]}, "run_times": {"this_calculation": ["r²SCAN single point, 2 runs (5 atoms): 6 s (500 k-points) and 7 s (108 k-points, spin-polarised) on 4 vCPUs (Intel Xeon).", "r²SCAN relaxation (5 atoms, 108 k-points, 5 steps): 6 s on 4 vCPUs (Intel Xeon).", "r²SCAN single point with band energies, 2 runs (5 atoms, 108 k-points): 5 s (bands at 3 k-points) and 9 s (bands at 101 k-points) on 4 vCPUs (Intel Xeon).", "Together these used 2.2 vCPU-minutes."]}}